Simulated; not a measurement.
{"material": "amorphous ZrO₂", "defect": "W in place of Zr", "method": "These results are calculated by density functional theory, in the hybrid HSE06 unless a key names another functional. The film is modelled by 6 periodic cells, with no surface, which were chosen from 12 for a low energy and a wide gap. First the learned potential PET-MAD-S 1.6 quenched them from the melt at about 70 K/ps, with springs to keep hot anions from pairing. r²SCAN then aged each by keeping whichever of over 100 local disturbances lowered it, and r²SCAN+rVV10 relaxed it to zero stress. Plain r²SCAN then relaxed its atoms once more. Each site is a random Zr atom of a cell. The film only relaxes about the defect, and isn't melted or annealed with it, so an impurity that was there during growth may be bonded otherwise. Our plane-wave PAW DFT code relaxed each charge at fixed volume and spin, first in r²SCAN (500 eV) from distorted starts and from the neighbouring charges' structures, and then in HSE06 (450 eV) from the best of those, at Γ. Spin–orbit coupling and zero-point motion are left out. Charged cells have Kumagai and Oba's correction, and vertical levels that of Gake et al., both in our own code, with the film's dielectric constants from perturbation theory in r²SCAN, at Γ in one to three of its cells.", "known_error": "In our tests, mostly on vacancies, H and main-group guests in oxides and nitrides, a site's thermodynamic level in HSE06 moved by 0.05 eV in VASP at the same structures (root mean square), by 0.2 in a cell four times as large, and by 0.2 with 60% more starts, which moved a mean of six sites by 0.1. Most hardly moved, and a few by 1 eV or more. Those starts moved HSE06's vertical levels by 0.4 eV, and formation energies in both HSE06 and r²SCAN by 0.2, apart from two sites in Si₃N₄. Where we compared them, HSE06's gaps of such cells lay from about 1.5 eV under measured ones (SiO₂ and AlN) to about 1 over (Nb₂O₅), so whether a level near an edge is in a real film's gap isn't settled.", "check_against_measurements": "In HSE06, eleven vertical levels in amorphous oxides were 0.9 eV from measured absorption, photoemission and detrapping energies (root mean square), which misses our bar of 0.6, though an absorption also has the attraction that these leave out. The error in a change was 1.2 eV, against 2.1 for predicting none. HSE06's thermodynamic levels in two silicate glasses failed against redox potentials in melts: under 80% of pairs were in order, and changes were worse than predicting none. A melt compensates each charge and these cells don't, and the errors follow the defect's charge, by about 1 eV for each unit.", "definitions": "A level is the Fermi level at which two relaxed charges are equal in energy, whatever barrier lies between them. A vertical level keeps the atoms of its first charge, and has no attraction between electron and hole. Each method's edges are its own highest filled and lowest empty levels of the same cell with nothing added. They can be tail states, and they and the film's own traps can lie on the miscoordinated atoms that a fast quench leaves. U is the level at which a charge gains an electron less that at which it loses one. It is given only at sites where every carrier is on or beside the defect, and the spin on the W changes in both steps with no bond between anions made or broken, so its mean needn't be the difference of the mean levels. A carrier counts as spread if under about half of it lies in a sphere of 15 atoms' volume. So small a cell can't hold a shallow, hydrogen-like state. A state with no unpaired electron is spin-restricted. Each method has its own state of each charge, which is the lowest that it found, except that one with a spread carrier has to be 0.7 eV lower to count, and one with a carrier trapped elsewhere 0.5 eV. Charges that weren't tried can be lower, as the film itself can trap further carriers. A bond is any contact within 0.45 Å of the covalent radii's sum that no third atom bridges at over 80°. Formation energies have the Fermi level at the method's own valence edge, and exchange atoms with bcc W and ω-Zr. They leave out what the glass itself gained, where undoing the defect shows a gain. If the W held all the change, its formal valence would be the charge plus 4.", "charges_tried": ["+2", "+1", "0", "−1"], "sites": 6, "levels": [{"charges": "+2/+1", "above_valence_edge_in_hse06_ev": {"mean": 3.0, "standard_deviation": 0.13, "sites": 6}, "below_conduction_edge_in_hse06_ev": {"mean": 2.2, "standard_deviation": 0.14, "sites": 6}, "above_valence_edge_by_site_in_hse06_ev": [2.89, 3.14, 2.97, 2.94, 3.19, 2.9], "above_valence_edge_in_r2scan_ev": {"mean": 2.39, "standard_deviation": 0.12, "sites": 6}}, {"charges": "+1/0", "above_valence_edge_in_hse06_ev": {"mean": 3.64, "standard_deviation": 0.17, "sites": 6}, "below_conduction_edge_in_hse06_ev": {"mean": 1.57, "standard_deviation": 0.2, "sites": 6}, "above_valence_edge_by_site_in_hse06_ev": [3.58, 3.52, 3.67, 3.51, 3.98, 3.58], "above_valence_edge_in_r2scan_ev": {"mean": 2.94, "standard_deviation": 0.13, "sites": 6}}, {"charges": "0/−1", "above_valence_edge_in_hse06_ev": {"mean": 4.24, "standard_deviation": 0.12, "sites": 6}, "below_conduction_edge_in_hse06_ev": {"mean": 0.97, "standard_deviation": 0.1, "sites": 6}, "above_valence_edge_by_site_in_hse06_ev": [4.13, 4.35, 4.22, 4.07, 4.38, 4.3], "above_valence_edge_in_r2scan_ev": {"mean": 3.49, "standard_deviation": 0.11, "sites": 6}}], "vertical_levels": [{"from_charge": "+2", "to_charge": "+1", "above_valence_edge_in_hse06_ev": {"mean": 4.06, "standard_deviation": 0.12, "sites": 6}, "below_conduction_edge_in_hse06_ev": {"mean": 1.15, "standard_deviation": 0.16, "sites": 6}, "above_valence_edge_by_site_in_hse06_ev": [4.08, 4.16, 4.01, 4.06, 4.2, 3.86]}, {"from_charge": "+1", "to_charge": "+2", "above_valence_edge_in_hse06_ev": {"mean": 1.96, "standard_deviation": 0.14, "sites": 6}, "below_conduction_edge_in_hse06_ev": {"mean": 3.25, "standard_deviation": 0.13, "sites": 6}, "above_valence_edge_by_site_in_hse06_ev": [1.88, 2.04, 1.84, 1.85, 2.21, 1.92]}, {"from_charge": "+1", "to_charge": "0", "above_valence_edge_in_hse06_ev": {"mean": 4.67, "standard_deviation": 0.19, "sites": 6}, "below_conduction_edge_in_hse06_ev": {"mean": 0.54, "standard_deviation": 0.29, "sites": 6}, "above_valence_edge_by_site_in_hse06_ev": [4.5, 4.53, 4.66, 4.89, 4.91, 4.52]}, {"from_charge": "0", "to_charge": "+1", "above_valence_edge_in_hse06_ev": {"mean": 2.61, "standard_deviation": 0.18, "sites": 6}, "below_conduction_edge_in_hse06_ev": {"mean": 2.6, "standard_deviation": 0.19, "sites": 6}, "above_valence_edge_by_site_in_hse06_ev": [2.65, 2.47, 2.59, 2.44, 2.95, 2.56]}, {"from_charge": "0", "to_charge": "−1", "above_valence_edge_in_hse06_ev": {"mean": 5.12, "standard_deviation": 0.2, "sites": 2}, "below_conduction_edge_in_hse06_ev": {"mean": 0.19, "standard_deviation": 0.15, "sites": 2}, "above_valence_edge_by_site_in_hse06_ev": [4.99, 5.26, null, null, null, null], "notes_on_hse06": ["At 4 of the 6 sites there is no value, as a carrier lay away from the defect, the orbital nearest the gap wasn't the defect's, the changed state wasn't found on it, or a calculation failed. The mean leaves such sites out."]}, {"from_charge": "−1", "to_charge": "0", "above_valence_edge_in_hse06_ev": {"mean": 3.23, "standard_deviation": 0.17, "sites": 6}, "below_conduction_edge_in_hse06_ev": {"mean": 1.98, "standard_deviation": 0.09, "sites": 6}, "above_valence_edge_by_site_in_hse06_ev": [3.24, 3.33, 3.28, 2.9, 3.29, 3.36]}], "u_by_charge_in_hse06_ev": {"+1": {"mean": 0.64, "standard_deviation": 0.14, "sites": 6}, "0": {"mean": 0.6, "standard_deviation": 0.15, "sites": 6}}, "states_in_hse06": [{"charge": "+2", "sites_where_it_is_the_lowest_of_the_charges_tried_somewhere_in_the_gap": 6, "sites_by_unpaired_electrons": {"0": 6}, "bonds_of_the_added_W": {"O": {"mean_number": 6.3, "mean_length_angstrom": 1.97}}, "formation_energy_in_r2scan_ev": {"mean": 0.76, "standard_deviation": 0.5, "sites": 6}}, {"charge": "+1", "sites_by_where_its_carriers_lie": {"on or beside the defect": 6}, "sites_where_it_is_the_lowest_of_the_charges_tried_somewhere_in_the_gap": 6, "sites_by_unpaired_electrons": {"1": 6}, "sites_by_element_with_most_spin": {"W": 6}, "spin_on_the_added_W_where_the_state_has_unpaired_electrons": {"mean": 0.72, "standard_deviation": 0.02, "sites": 6}, "bonds_of_the_added_W": {"O": {"mean_number": 6.3, "mean_length_angstrom": 2.01}}, "formation_energy_in_r2scan_ev": {"mean": 3.15, "standard_deviation": 0.43, "sites": 6}}, {"charge": "0", "sites_by_where_its_carriers_lie": {"on or beside the defect": 6}, "sites_where_it_is_the_lowest_of_the_charges_tried_somewhere_in_the_gap": 6, "sites_by_unpaired_electrons": {"2": 6}, "sites_by_element_with_most_spin": {"W": 6}, "spin_on_the_added_W_where_the_state_has_unpaired_electrons": {"mean": 1.44, "standard_deviation": 0.05, "sites": 6}, "bonds_of_the_added_W": {"O": {"mean_number": 6.3, "mean_length_angstrom": 2.08}}, "formation_energy_in_r2scan_ev": {"mean": 6.09, "standard_deviation": 0.35, "sites": 6}}, {"charge": "−1", "sites_by_where_its_carriers_lie": {"on or beside the defect": 6}, "sites_where_it_is_the_lowest_of_the_charges_tried_somewhere_in_the_gap": 6, "sites_by_unpaired_electrons": {"3": 5, "1": 1}, "sites_by_element_with_most_spin": {"W": 6}, "spin_on_the_added_W_where_the_state_has_unpaired_electrons": {"mean": 1.9, "standard_deviation": 0.55, "sites": 6}, "bonds_of_the_added_W": {"O": {"mean_number": 5.8, "mean_length_angstrom": 2.1}}, "formation_energy_in_r2scan_ev": {"mean": 9.58, "standard_deviation": 0.32, "sites": 6}}], "film": {"cells": 6, "atoms_in_a_cell": {"O": 72, "Zr": 36}, "atoms_of_all_its_cells_by_number_of_bonds_in_r2scan": {"O": {"2": 12, "3": 262, "4": 156, "5": 2}, "Zr": {"5": 6, "6": 79, "7": 109, "8": 21, "9": 1}}, "density_in_r2scan_rvv10_g_per_cm3": 5.51, "static_dielectric_constant_in_r2scan": 21.55, "electronic_dielectric_constant_in_r2scan": 4.72, "gap_in_hse06_ev": 5.21, "gap_in_r2scan_ev": 4.05, "cells_found_to_trap_one_hole_stably_with_nothing_added_in_hse06": "6 of 6", "level_of_that_hole_above_valence_edge_in_hse06_ev": {"mean": 0.97, "standard_deviation": 0.06, "sites": 6}, "cells_found_to_trap_one_electron_stably_with_nothing_added_in_hse06": "6 of 6", "level_of_that_electron_above_valence_edge_in_hse06_ev": {"mean": 4.61, "standard_deviation": 0.12, "sites": 6}}, "run_times": ["a batch of r²SCAN relaxations in our DFT code, 83 runs (108 atoms): 10 to 797 s each on 16 vCPUs (AMD EPYC, Intel Xeon).", "a batch of HSE06 relaxations in our DFT code, 39 runs (108 atoms): 35 to 536 s each on 16 vCPUs (AMD EPYC).", "a batch of HSE06 single points in our DFT code, 6 runs (108 atoms): 381 to 694 s each on 16 vCPUs (AMD EPYC)."]}